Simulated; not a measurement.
{"formula": "Ca2Ni3IrSb4", "space_group": "P-4m2", "property": "optical response and colour of a metal", "method": {"name": "r²SCAN", "program": "dft", "known_error": "In our tests on 21 metals, its reflectance near 633 nm missed the measured one by 4 percentage points in the median, but by 19 to 28 in copper, TiN and AuAl₂, and in an earlier test by 38 in VN."}, "notes": ["The spectrum is that of independent particles, without local fields or spin–orbit coupling. The free electrons' damping isn't calculated, but taken as 0.1 eV. The transitions between bands are smeared by 0.1 eV, and their lifetimes, which would smooth peaks and dips, are left out.", "A reflectance is a flat surface's at normal incidence, and the colour is that of its mirror reflection in daylight. They and ε are means over polarisations. The film is free-standing and has that mean ε, and the sunlight is AM1.5G. The sphere is far smaller than the wavelength, and a value for a range is a mean over photon energy.", "The lowest plasmon is taken as the first energy at which ε₁ rises through zero with an ε₂ under 2, or under 5 if that zero is sharp. The strongest peak of energy loss can lie far higher. Over 8 eV ε₁ often grazes zero, so the plasmon can be many eV wide, and another zero could have counted. Its energy hasn't been tested against measurement."], "values": {"unscreened_plasma_energy_of_free_electrons_eV": 3.87, "least_unscreened_plasma_energy_over_polarisations_eV": 2.99, "polarisation_of_plasmon_and_onset": "across c", "lowest_plasmon_eV": 15.73, "interband_onset_eV": null, "reflectance_percent": {"450 nm": 40, "550 nm": 42, "633 nm": 49, "650 nm": 51}, "permittivity_at_633_nm": {"ε1": -2.4, "ε2": 11}, "interband_ε2": {"0.5 eV": 60, "0.75 eV": 46, "1 eV": 28, "1.25 eV": 22, "1.5 eV": 15, "2 eV": 10, "3 eV": 9.6, "5 eV": 7.6}, "plasmonic_quality_−ε1/ε2_at_633_nm": 0.22, "colour_CIELAB": {"L*": 72, "a*": 6, "b*": 4, "C*": 7}, "sunlight_absorbed_by_an_opaque_piece_percent": 44, "daylight_through_a_10_nm_film_percent": 41, "width_of_hyperbolic_range_eV": 0.0, "absorption_of_a_small_sphere_in_water_um2_per_um3": {"400 to 700 nm": 22, "700 to 1350 nm": 7.2}, "mean_interband_ε2_from_800_to_2500_nm": 32}, "structure": {"cell": {"a": 4.428, "c": 10.242}, "sites": [["Ca", "2g", 0, 0.5, 0.2424], ["Ni", "1a", 0, 0, 0], ["Ni", "2g", 0, 0.5, 0.6232], ["Ir", "1b", 0.5, 0.5, 0], ["Sb", "1c", 0.5, 0.5, 0.5], ["Sb", "1d", 0, 0, 0.5], ["Sb", "2g", 0, 0.5, 0.8651]], "relaxed_in": "r²SCAN", "starting_structure": "a calculated one from the Alexandria database"}, "ground_state": {"method": "r²SCAN", "program": "dft", "energy_above_hull_meV_per_atom": 57, "magnetic_order": "none"}, "notes_on_the_results": {"notes": ["The free electrons' plasma energy is 3.87 eV (4.2 across c and 3.0 along c). The plasmon is given for light polarised across c, where the crystal conducts best. That polarisation's ε₁ first rises through zero at 2.25 eV, but with an ε₂ of 11 that is too damped to count as a plasmon. The lowest zero that is sharp, or has little loss, is the plasmon at 15.73 eV.", "Up to 8 eV, the mean ε₂ of the transitions between bands has a local peak of 8.4 at 6.4 eV. For light polarised across c, the ε₂ of the transitions between bands is already over 1 at 0.3 eV, the lowest energy that is looked at, so no onset is given. A clear window, in which it stays under 1 just above the plasmon, is looked for only where the plasmon lies under 5 eV.", "At 633 nm, depending on the polarisation, it reflects 47% across c and 55% along c, a contrast of 8 points.", "The absorption of a small sphere of it in water has no strong, clear peak between 0.5 and 5 eV, but rises to 59 μm² per μm³ by 5 eV. The sphere's plasmon needs ε₁ near −3.5 and a small ε₂.", "From 4.35 eV to 6.40 eV, ε₁ is negative for one polarisation and positive for another, and that is the widest of several such stretches. But to count as hyperbolic it has to be larger in size than ε₂ in both, and no such range is 0.05 eV wide. Within that stretch it comes nearest at 5.44 eV, where ε is −1.0 + 6.9i across c and 1.1 + 5.7i along c."]}, "run_times": {"this_property": ["r²SCAN single point with independent-particle optics (10 atoms, 294 k-points, 147-point k-mesh for the optics, 166 bands, k·p interpolation between the k-points): 1.7 min on 4 vCPUs (AMD EPYC)."]}}